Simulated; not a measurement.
{"fragment": "O", "formula": "O", "covered_by": "CO*, 8 in the cell, or 8.5 a nm²", "face": "NiAl(110)", "about": "Part of a network of reactions for the thermal atomic layer deposition of NiAl on itself. The slab was cut from the crystal at rev-vdW-DF2's lattice (a = 2.881 Å), and is 6.2 Å thick, with its lowest 50% of atoms held and Al and Ni outermost. In rev-vdW-DF2 it had the lowest surface energy of 8 endings of 5 low-index faces that aren't polar, each in its smallest cell, at chemical potentials midway between those of the film's equilibria with its two neighbouring solids. In rev-vdW-DF2's tests of this slab with Cl, CO and an adatom, a finer k-mesh than the energies' moved an energy of adsorption by up to 0.02 eV (1.2%), a wider cell (where the site was the same) by 0.01 eV (1.1%), and more held layers by 0.04 eV (2.9%), where the percentages are of those energies' mean size.", "method": "Plane-wave PAW DFT in our DFT code. rev-vdW-DF2 made the structures and vibrations, from starts that learned potentials proposed, and r²SCAN+rVV10, optB88-vdW and RPBE are single points on those structures. optB88-vdW is close kin to rev-vdW-DF2, so their agreement shows little. RPBE has no dispersion, so it binds large fragments too weakly, to the slab and to each other. A star marks what is adsorbed. Energies are electronic, with no zero-point energy unless they say so. PET-MAD ran with D3 dispersion. The slab is Al32Ni32, with its lowest 32 atoms held, in a cell of 0.94 nm² by 22.5 Å, with a dipole correction. Its k-mesh is 2×2 shifted for structures and 3×3 for energies, which are extrapolated from a Gaussian smearing of 0.2 eV. Each energy had a search for lower electronic states. rev-vdW-DF2's also tested for a magnet, and the other methods have spin only where it found one. In a bond or a structure the slab's atoms are marked (s) and the layer's (l), and z is from the slab's highest atom under the layer alone. Atoms count as bonded within 1.22 times the sum of their covalent radii plus 0.1 Å, and hollows of different stacking aren't told apart. Wavenumbers are with the slab held still, so by the reduced mass the stretch of a bond to one of its atoms is too low, by up to about half where that atom is much the lighter. The layer is held still too, so the stretch of a heavy atom's bond to one of its light atoms can be several times too low. The layer's copies are spectators, and whatever the equation names is added to them. Every structure has that same count, which stay whole on the slab but are arranged anew, and its energy is taken against the layer alone, as its own search arranged it, which needn't be the lowest way. What is added can squeeze the spectators into the rest of a small cell, which can cost more than on a wide face at this coverage. Only a metal atom that is added, bare or in a complex, may bond to spectators, and not if one of its ligands is their like. Any other bond to one counts as another species, and so as another step. Whether such a layer would form, or last at a process's temperature, isn't tested here.", "the_layer_alone_in_rev-vdW-DF2": {"copies_by_their_bonds": {"C to 1 Ni": 8}}, "known_errors": ["Against 9 binding energies of H, O and small molecules on Ru, Rh and Ir, derived from measurements, the mean absolute error was 0.33 eV (29% of the mean size) in rev-vdW-DF2, 0.49 (43%) in r²SCAN+rVV10, 0.33 (29%) in optB88-vdW and 0.29 (25%) in RPBE. In rev-vdW-DF2, all of them were too strong. RPBE's error is mostly that of NH₃ and two alkanes, which it binds too weakly or not at all. In rev-vdW-DF2, 7 differences between them of over 0.2 eV (0.61 on average) were 25% off, and 100% had the right sign. So rev-vdW-DF2 missed our pass mark (0.2 eV and 25%, with differences under 50% off and 85% right in sign). Trends between faces are barely tested. No measured case had a halogen, a precursor or a large ligand, or was on Mo or a compound.", "That check is of clean faces. Among spectators only two values were checked, water's binding among O on Ru and CO's barrier to burning among O on Rh (with 0.44 of a layer, against the measured 0.5), and the mean absolute error was 0.18 eV (20% of the mean size) in rev-vdW-DF2, 0.33 (37%) in r²SCAN+rVV10, 0.18 (21%) in optB88-vdW and 0.27 (30%) in RPBE. These are too few for a pass.", "A lower arrangement may exist. A fragment that is no step's reactant has seldom had such a start.", "Of 161 random states and tops on covered faces, a search twice as long from another seed found one lower by over 0.1 eV for 29 (18%), by 1.12 eV at most, and only a higher one for 25. It found one for 1 of the 2 that had none.", "In 14 random cases with no spin in the narrower cells, VASP's r²SCAN+rVV10 gave the saddles' heights over their two ends within 0.008 eV of this program's on average (1.0% of their mean size), and 0.04 eV at worst."], "search": "The learned potential PET-MAD relaxed 72 starts, and then 32 changes to the lowest. Some were set aside, as it bonded to a spectator (8 starts). Another learned potential relaxed the lowest again. DFT relaxed 3 of the proposed structures.", "reaction": "H2O(g) → O* + H2(g)", "its_energy_eV": {"covered": {"rev-vdW-DF2": -0.92, "r²SCAN+rVV10": -1.0, "optB88-vdW": -1.13, "RPBE": -0.36, "range": "0.77 eV, 90% of their mean size (0.21 eV without RPBE)", "signs": "agree"}, "clean": {"rev-vdW-DF2": -0.79, "r²SCAN+rVV10": -0.83, "optB88-vdW": -0.96, "RPBE": -0.35}}, "rise_from_the_clean_face_eV": {"rev-vdW-DF2": -0.13, "r²SCAN+rVV10": -0.17, "optB88-vdW": -0.17, "RPBE": -0.01, "range": "0.16 eV, 133% of their mean size (0.04 eV without RPBE)", "signs": "too near zero to tell"}, "in_rev-vdW-DF2": {"bonded": "O to 2 Al and 1 Ni", "bonded_on_the_clean_face": "O to 2 Al and 1 Ni", "bonds_to_the_slab_Å": {"O1–Al(s)": [1.78, 1.78], "O1–Ni(s)": [2.1]}, "bader_charge_e": -1.58, "work_function_eV": {"the_layer_alone": 5.56, "with_it": 5.59}, "wavenumbers_cm-1": "295 502 559", "to_the_nearest_spectators_Å": ["O1–C(l) 2.90", "O1–C(l) 3.08", "O1–C(l) 3.14"], "structure_Å": "O1 0.00 0.00 0.96; Al(s) -0.42 -1.37 -0.10; Al(s) 1.15 0.86 -0.10; Ni(s) -1.65 1.17 0.39; C(l) -2.19 1.57 2.02; C(l) 2.44 -1.73 1.67; C(l) -2.71 -1.41 1.71"}, "notes_on_the_results": {"doubts": ["O*, with the layer, moves an atom of the slab by about 0.77 Å, so it doesn't simply lie on the face as that was cut."]}, "run_times": ["a search for a fragment's layers with the learned potential PET-MAD (104 atoms): 2,151 s on 16 vCPUs (AMD EPYC).", "anneals by molecular dynamics, and relaxations with a learned potential, and not DFT (80 atoms): 96 s on one shared H100.", "relaxations with a learned potential, and not DFT, 2 runs (80 to 81 atoms): 1 s each on one shared H100.", "rev-vdW-DF2 relaxation of a slab in our DFT code, 8 runs (80 to 81 atoms): 78 to 516 s each on 16 vCPUs (AMD EPYC, Intel Xeon).", "rev-vdW-DF2 single point on a slab in our DFT code, with a search for lower electronic states, 3 runs (80 to 81 atoms): 16 to 301 s each on 16 vCPUs (AMD EPYC, Intel Xeon).", "a search for a fragment's poses with the learned potential PET-MAD (65 atoms): 40 s on 16 vCPUs (AMD EPYC).", "a search for a fragment's poses among spectators with the learned potential PET-MAD (81 atoms): 469 s on 16 vCPUs (Intel Xeon).", "r²SCAN+rVV10 single point on a slab in our DFT code, with a search for lower electronic states, 2 runs (80 to 81 atoms): 77 to 88 s each on 16 vCPUs (AMD EPYC).", "optB88-vdW single point on a slab in our DFT code, with a search for lower electronic states, 2 runs (80 to 81 atoms): 29 s each on 16 vCPUs (AMD EPYC).", "RPBE single point on a slab in our DFT code, with a search for lower electronic states, 2 runs (80 to 81 atoms): 20 to 23 s each on 16 vCPUs (AMD EPYC).", "rev-vdW-DF2 force constants of an adsorbate by finite differences in our DFT code (81 atoms): 56 s on 16 vCPUs (AMD EPYC)."]}